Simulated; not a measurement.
{"formula": "(NH4)2NaVF6", "space_group": "C2/m", "property": "relaxed structure and formation energy", "method": {"name": "r²SCAN+U (U = 1 eV on V)", "program": "dft", "known_error": "On oxides and halides with a U in our tests, it missed measured formation enthalpies by 0.03 eV per atom and volumes by 1% on average. Its competing phases and elements may have used any of our builds. Put on one zero, their energies agreed within 0.13 meV per atom in nine of ten, but about one magnetic run in fifty ended in another state."}, "notes": ["A learned potential took the relaxation's first steps, and DFT finished it. No distortion of lower symmetry was looked for, except any that an order of spins or orbitals brings, so the crystal may be unstable against one.", "The hull is built from a list of measured and predicted phases of these elements, in the same method. Most of those were relaxed by a learned potential and then loosely by DFT, which in a few left the potential's cell as it was.", "The energies of the metals with a U, and of O₂, F₂ and Cl₂, each have a shift that is fitted to measured formation enthalpies.", "In our tests on fluorides of Cr and Co, the method favoured the metal's higher valence by about 0.2 eV per metal atom, which bears on the energy above the hull.", "The formation energy leaves out zero-point energy, which matters with so much hydrogen, and in our tests those of compounds rich in N–H bonds lay 0.06 to 0.19 eV per atom below their measured enthalpies.", "A label such as H1 counts that element's sites, in the structure's order.", "In our tests on five chlorides and bromides, the gap in r²SCAN with a U was up to 1.5 eV too narrow. We have tested no fluoride, whose gap may be several eV too narrow.", "r²SCAN+U can choose the wrong magnetic order, or give one to a crystal that really has none.", "With a U, an order of the d orbitals can distort a crystal far more than it really does."], "caution": "Some of these results are doubtful; see the notes after them.", "values": {"formation_energy_eV_per_atom": -1.703, "energy_above_hull_meV_per_atom": 0, "band_gap_eV": 1.78, "gap_is_direct": true, "least_direct_gap_eV": 1.78, "density_g_per_cm3": 2.5, "volume_Å3_per_atom": 8.25, "magnetic_order": "ferromagnetic", "kind_of_order_is_decided_in_this_method": false, "net_moment_μB_per_formula_unit": 2.0, "dimensions_of_bonding": 3, "is_polar": false, "nearest_neighbours_Å": {"N–H": 1.02, "H–F": 1.71, "V–F": 1.93, "Na–F": 2.25}, "neighbours": {"Na": "6 F (4 at 2.25 and 2 at 2.28 Å) [NaF₆ octahedron]", "V": "6 F (4 at 1.93 and 2 at 2.01 Å) [VF₆ octahedron]", "N": "4 H (3 at 1.02 and 1 at 1.04 Å)", "H1": "1 N at 1.02 Å, facing 2 F at 2.20 Å (N–H···F 129°)", "H2": "1 N at 1.04 Å, facing 1 F at 1.71 Å (N–H···F 177°)", "H3": "1 N at 1.02 Å, facing 1 F at 1.99 Å (N–H···F 142°)", "F1": "1 H at 1.71 Å (bonded to another atom), 1 V at 2.01 Å and 1 Na at 2.28 Å", "F2": "1 V at 1.93 Å and 1 Na at 2.25 Å"}, "lowest_mixture_of_other_formulas": [{"formula": "(NH4)2VF5", "space_group": "Pnma", "share_of_atoms": 0.593, "formation_energy_eV_per_atom": -1.533}, {"formula": "NH4F", "space_group": "P6_3mc", "share_of_atoms": 0.222, "formation_energy_eV_per_atom": -0.936, "structure_is_from": "the Materials Project"}, {"formula": "Na3VF6", "space_group": "P2_1/c", "share_of_atoms": 0.185, "formation_energy_eV_per_atom": -3.127, "structure_is_from": "the Materials Project"}], "energy_above_that_mixture_meV_per_atom": -7}, "structure": {"cell": {"a": 10.237, "b": 5.921, "c": 5.857, "beta": 123.2}, "sites": [["Na", "2a", 0, 0, 0], ["V", "2d", 0, 0.5, 0.5], ["N", "4i", 0.2529, 0, 0.7578], ["H", "4i", 0.1414, 0, 0.5912], ["H", "4i", 0.2541, 0, 0.9358], ["H", "8j", 0.191, 0.3604, 0.2495], ["F", "4i", 0.2665, 0, 0.2396], ["F", "8j", 0.0162, 0.268, 0.2862]], "relaxed_in": "r²SCAN+U (U = 1 eV on V)", "before_relaxation": {"source": "a calculated one from the Materials Project", "space_group": "Fm-3m", "cell": {"a": 8.582}, "sites": [["Na", "4a", 0, 0, 0], ["V", "4b", 0.5, 0.5, 0.5], ["N", "8c", 0.25, 0.25, 0.25], ["H", "32f", 0.1811, 0.1811, 0.1811], ["F", "24e", 0.2674, 0, 0]]}}, "notes_on_the_results": {"notes": ["Another state ties with parallel spins, which are shown by convention.", "The lowest orders that were compared lie within 1 meV per magnetic atom of each other, so in this method the crystal would order only below about 10 K, if at all, unless other pairs of spins couple more strongly.", "The crystal's relaxation moved far from the starting structure.", "The crystal's relaxation began in space group Fm-3m with 18 atoms in the primitive cell, and didn't keep that symmetry.", "Through its 6 F, Na shares corners with 6 V. Through its 6 F, V shares corners with 6 Na. That count leaves out N.", "The formation energy is relative to bcc Na, V's fitted energy, N₂ molecules, H₂ molecules and F₂'s fitted energy.", "Another structure of this formula, one from the Materials Project in space group Fm-3m, lies 14 meV per atom above the crystal.", "The magnetic order is undecided, since the lowest states are too close to rank with confidence.", "The gap depends on the order: in r²SCAN+U and on the same k-points, another state, with opposed spins and no net moment, has a gap that is 0.06 eV wider.", "Occupations of the d shells' natural orbitals, out of 1 for each spin, with U = 1 eV on V: V, majority 0.99 × 2, 0.23, 0.17, 0.12 and minority 0.19, 0.16, 0.09, 0.07 × 2.", "The electrons with a U may settle in several states, and this is the lowest that a search found in this cell. The orbitals with a U have less symmetry than the starting structure, and the atoms were free to follow.", "The band gap is direct, at the zone-boundary point k = (1, 0, 0). Both edges of the gap belong to the majority spin. Here k is in the reciprocal axes of the conventional cell."]}, "run_times": {"relaxation_and_ground_state": ["r²SCAN+U single point, 2 runs (18 atoms, 4×4×4 k-mesh, spin-polarised): 6 to 15 s each on 4 vCPUs.", "r²SCAN+U search for the lowest filling of the orbitals, 3 runs (18 atoms, 16 k-points, spin-polarised, light settings): 4 to 45 s each on 4 vCPUs (AMD EPYC), summing to 78 s.", "r²SCAN+U single point, 11 runs (18 atoms): from 4 s (4×4×4 k-mesh, light settings) to 12 s (4×4×4 k-mesh, spin-polarised) on 4 vCPUs, summing to 83 s.", "r²SCAN+U single point, 5 runs (36 atoms, spin-polarised, light settings): from 5 s (36 k-points) to 14 s (32 k-points) on 16 vCPUs, summing to 42 s.", "r²SCAN+U relaxation (18 atoms, 4×4×4 k-mesh, spin-polarised, 10 steps): 22 s on 4 vCPUs (AMD EPYC).", "r²SCAN+U relaxation, 5 runs (spin-polarised): from 4 s (18 atoms, 4×4×4 k-mesh, 2 steps) to 74 s (18 atoms, 4×4×4 k-mesh, 22 steps) on 16 vCPUs, summing to 2.2 min.", "r²SCAN+U single point with band energies, 2 runs (18 atoms, 300 k-points, spin-polarised): 12 s (bands at 18 k-points) and 27 s (bands at 134 k-points) on 16 vCPUs.", "Together these used 70 vCPU-minutes."]}}